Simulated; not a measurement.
{"formula": "Nb4Au", "space_group": "Fmmm", "property": "orbital make-up of the electronic states", "method": {"name": "r²SCAN, with Löwdin's projections of the states", "program": "our DFT code", "known_error": "In our tests on 61 crystals, our DFT code and VASP agreed within 0.05 eV on a centre and 1 point on a share nine times in ten, but another choice of orbitals often changes a share by 10 to 60% of itself, and typically moves a centre by 0.1 eV, or by 0.3 for an early metal's d and 0.7 for a metal's p."}, "notes": ["Our DFT code projects the states on free atoms' orbitals, made orthogonal by Löwdin's method, and our own script averages over energy, so counts and shares are approximate.", "A shell's centre is the mean energy of the middle 80% of its filled states, over all its element's atoms, and its marks are the means around their 10% and 90% points. Its count includes its share of the bonds, so a formally empty shell has one too.", "Energies are from the Fermi level, and states are counted down to −12 eV, or −17 for Nb 4d. A shell may have gaps between its marks, so its centre is a mean and needn't be a level. Weight in a distant band can pull a mark far out, and the centre too.", "Densities of states are of both spins, and are converged to about 5%, except beside narrow peaks and in dips. Those at the Fermi level are averaged over about 0.1 eV, so beside a steep edge they take in its tail.", "The rest of the states lies in shells that aren't named, such as most elements' outer s, or in no orbital, as between the atoms. Most metals' empty p shells aren't projected on, so their neighbours' counts and shares take in part of that weight.", "These states are calculated without spin–orbit coupling, which would split Au 5d."], "structure": {"cell": {"a": 3.437, "b": 4.411, "c": 23.448}, "sites": [["Nb", "8i", 0, 0, 0.199], ["Nb", "8i", 0, 0, 0.4011], ["Au", "4a", 0, 0, 0]], "relaxed_in": "r²SCAN", "starting_structure": "a calculated one, made by putting other elements into a structure from the Materials Project or the Crystallography Open Database and relaxing it with the learned potential PET-OMat"}, "values": {"filled_shells": {"Nb 4d": {"electrons_per_atom": 4.3, "centre_eV": -1.73, "lower_mark_eV": -3.7, "upper_mark_eV": -0.4}, "Au 5d": {"electrons_per_atom": 9.6, "centre_eV": -5.18, "lower_mark_eV": -6.5, "upper_mark_eV": -3.0}}, "states_at_the_fermi_level_per_eV_per_atom": 0.89, "mean_states_per_eV_per_atom_in_ranges_from_the_fermi_level": {"−1.5 to 0 eV": 1.2, "−0.3 to 0 eV": 1.03, "0 to 0.3 eV": 0.75, "0 to 1.5 eV": 0.63}, "shares_at_the_fermi_level_percent": {"Nb 4d": 79, "Au 5d": 3, "the rest": 17}, "states_at_the_fermi_level_per_eV_per_atom_of_its_element": {"Nb 4d": 0.88, "Au 5d": 0.15}}, "ground_state": {"method": "r²SCAN", "program": "our DFT code", "energy_above_hull_meV_per_atom": 35, "magnetic_order": "none"}, "notes_on_the_results": {"notes": ["Within 1.5 eV of the Fermi level the density of states, per eV and atom and averaged over about 0.1 eV, is highest (1.47) at −1.20 eV. Within 1.5 eV of the Fermi level it is lowest (0.46) at the upper end of that range."]}, "run_times": {"this_property": ["Our DFT code, r²SCAN single point with density of states (5 atoms, 13×13×13 k-mesh, 24×24×24 k-mesh for the density of states): 33 s on 16 vCPUs (AMD EPYC)."]}}